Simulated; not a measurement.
{"formula": "Na2Ca2(CO3)3", "space_group": "Amm2", "property": "Seebeck coefficient against doping and temperature", "of": {"carriers": "holes"}, "method": {"name": "Boltzmann equation at a constant relaxation time, on r²SCAN's bands with spin–orbit coupling", "program": "The DFT code and BoltzTraP2 26.3.1", "known_error": "In our only tests with gaps over 1 eV in r²SCAN, on three oxides and TiCoSb, whose gaps reach 2.2 eV, it fell short of all 14 measured coefficients, typically by a third."}, "notes": ["BoltzTraP2 interpolated the bands from 94 k-points that symmetry leaves distinct, and misses further points near the edges by about 1 meV.", "Each mass is that of one parabolic band with as many holes and the same conductivity or Seebeck coefficient.", "The values without an axis are for grains of all orientations side by side.", "While one sign of carrier conducts, the coefficient depends on how the relaxation time changes with energy, and not on its length. The second set of values has scattering in proportion to the density of states, which in doped crystals missed measurements by more, nearly always falling short, and sometimes had the wrong sign.", "Doping only moves the Fermi level in the static crystal's bands, which is crude at 10²¹ per cm³. Phonon drag and polarons are left out, and whether the crystal can be so doped or so heated isn't calculated.", "The remaining notes are on the crystal's structure and ground state.", "The gap in r²SCAN is typically 20 to 30% too narrow, by our tests."], "caution": "Some of these results are doubtful; see the notes after them.", "structure": {"cell": {"a": 4.945, "b": 11.005, "c": 7.072}, "sites": [["Na", "2a", 0, 0, 0], ["Na", "2b", 0.5, 0, 0.3114], ["Ca", "4d", 0, 0.2162, 0.3846], ["C", "2a", 0, 0, 0.6123], ["C", "4e", 0.5, 0.2051, 0.0576], ["O", "2a", 0, 0, 0.4273], ["O", "4d", 0, 0.1018, 0.6992], ["O", "4e", 0.5, 0.1957, 0.4636], ["O", "8f", 0.2735, 0.1547, 0.1023]], "relaxed_in": "r²SCAN", "starting_structure": "a measured one from the Crystallography Open Database"}, "values": {"net_doping_per_cm3": [1e+18, 1e+19, 1e+20, 1e+21], "seebeck_coefficient_microvolt_per_K": {"300 K": [651, 453, 260, 96], "600 K": [734, 536, 339, 150], "900 K": [776, 577, 379, 185]}, "seebeck_coefficient_with_scattering_by_density_of_states_microvolt_per_K": {"300 K": [591, 393, 203, 59], "600 K": [684, 486, 290, 113], "900 K": [733, 535, 337, 147]}, "seebeck_coefficient_by_axis_microvolt_per_K": {"a": {"300 K": [658, 460, 267, 106], "600 K": [745, 547, 350, 161], "900 K": [785, 587, 389, 193]}, "b": {"300 K": [651, 454, 259, 85], "600 K": [721, 522, 325, 131], "900 K": [758, 560, 362, 166]}, "c": {"300 K": [628, 430, 235, 59], "600 K": [694, 496, 298, 106], "900 K": [736, 538, 340, 146]}}, "conductivity_over_relaxation_time_1e18_per_ohm_m_s": {"300 K": [0.0094, 0.094, 0.92, 8.1], "600 K": [0.0078, 0.078, 0.77, 6.9], "900 K": [0.0065, 0.065, 0.64, 5.8]}, "conductivity_over_relaxation_time_by_axis_1e18_per_ohm_m_s": {"a": {"300 K": [0.019, 0.19, 1.8, 17], "600 K": [0.017, 0.17, 1.7, 16], "900 K": [0.014, 0.14, 1.4, 13]}, "b": {"300 K": [0.004, 0.04, 0.4, 3.5], "600 K": [0.0032, 0.032, 0.32, 2.7], "900 K": [0.0025, 0.025, 0.24, 2.1]}, "c": {"300 K": [0.0056, 0.055, 0.53, 3.6], "600 K": [0.0036, 0.036, 0.35, 2.6], "900 K": [0.0024, 0.024, 0.24, 1.9]}}, "fermi_level_below_the_valence_band_top_eV": {"300 K": [-0.13, -0.07, -0.01, 0.09], "600 K": [-0.32, -0.2, -0.08, 0.06], "900 K": [-0.54, -0.36, -0.18, 0.02]}, "conductivity_mass_in_electron_masses": {"300 K": [3.0, 3.0, 3.0, 3.5], "600 K": [3.6, 3.6, 3.6, 4.1], "900 K": [4.4, 4.4, 4.4, 4.8]}, "seebeck_mass_in_electron_masses": {"300 K": [3.4, 3.4, 3.4, 3.4], "600 K": [3.2, 3.2, 3.2, 3.1], "900 K": [3.0, 3.0, 2.9, 2.8]}, "highest_power_factor_over_relaxation_time_1e10_W_per_m_K2_s": {"300 K": 8.4, "600 K": 16, "900 K": 20}, "doping_at_that_power_factor_per_cm3": {"300 K": 4e+20, "600 K": 7e+20, "900 K": 1e+21}, "seebeck_coefficient_at_that_power_factor_microvolt_per_K": {"300 K": 147, "600 K": 174, "900 K": 185}, "gap_of_these_bands_eV": 5.44}, "ground_state": {"method": "r²SCAN", "program": "dft", "energy_above_hull_meV_per_atom": 0, "magnetic_order": "none"}, "notes_on_the_results": {"notes": ["The bands have a gap of 5.44 eV, against a gap of 5.44 eV without spin–orbit coupling.", "Within 0.3 eV of their top, the valence bands have maxima at Γ (one valley) and at a point near k = (0, 0, 0.67) (2 valleys, in one spin–orbit branch, 0.22 eV lower). Here k is in the reciprocal axes of the conventional cell. Valleys with a barrier of under 15 meV between them count as one. Where the coupling parts the spins, a valley that is named for a point may lie beside it.", "The highest power factor is sought among the dopings of 10¹⁷ to 10²¹ per cm³ that give the coefficient the carriers' own sign, and leave the Fermi level within 0.5 eV of the gap. At 900 K it is still rising at one of those limits."]}, "run_times": {"this_property": ["r²SCAN+SOC single point with band energies, 3 runs (16 atoms, 48 k-points): from 11 s (bands at 4 k-points) to 24 s (bands at 73 k-points) on 16 vCPUs (AMD EPYC), summing to 55 s.", "BoltzTraP2, band interpolation and Boltzmann transport (16 atoms, 18 bands, 94 irreducible k-points): 7 s on 4 vCPUs (AMD EPYC).", "BoltzTraP2, band interpolation and search for valleys (16 atoms, 18 bands, 94 irreducible k-points): 2 s on 4 vCPUs (AMD EPYC).", "Together these used 15 vCPU-minutes."]}}